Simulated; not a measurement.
{"fragment": "C", "formula": "C", "covered_by": "CO*, 6 in the cell, or 6.2 a nm²", "face": "CsCl-type RuSi(110)", "about": "Part of a network of reactions for the thermal atomic layer deposition of RuSi on itself. The slab was cut from the crystal at rev-vdW-DF2's lattice (a = 2.931 Å), and is 6.3 Å thick, with its lowest 50% of atoms held and Ru and Si outermost. In rev-vdW-DF2 it had the lowest surface energy of 8 endings of 5 low-index faces that aren't polar, each in its smallest cell, at chemical potentials midway between those of the film's equilibria with its two neighbouring solids. In rev-vdW-DF2's tests of this slab with Cl, CO and an adatom, a finer k-mesh than the energies' moved an energy of adsorption by up to 0.03 eV (1.5%), a wider cell (where the site was the same) by 0.02 eV (1.1%), and more held layers by 0.04 eV (2.2%), where the percentages are of those energies' mean size. The film is taken to be this form of the crystal, though it may grow in another, or be amorphous.", "method": "Plane-wave PAW DFT in our DFT code. rev-vdW-DF2 made the structures and vibrations, from starts that learned potentials proposed, and r²SCAN+rVV10, optB88-vdW and RPBE are single points on those structures. optB88-vdW is close kin to rev-vdW-DF2, so their agreement shows little. RPBE has no dispersion, so it binds large fragments too weakly, to the slab and to each other. A star marks what is adsorbed. Energies are electronic, with no zero-point energy unless they say so. PET-MAD ran with D3 dispersion. The slab is Ru32Si32, with its lowest 32 atoms held, in a cell of 0.97 nm² by 22.5 Å, with a dipole correction. Its k-mesh is 2×2 shifted for structures and 3×3 for energies, which are extrapolated from a Gaussian smearing of 0.2 eV. Each energy had a search for lower electronic states. rev-vdW-DF2's also tested for a magnet, and the other methods have spin only where it found one. In a bond or a structure the slab's atoms are marked (s) and the layer's (l), and z is from the slab's highest atom under the layer alone. Atoms count as bonded within 1.22 times the sum of their covalent radii plus 0.1 Å, and hollows of different stacking aren't told apart. Wavenumbers are with the slab held still, so by the reduced mass the stretch of a bond to one of its atoms is too low, by up to about half where that atom is much the lighter. The layer is held still too, so the stretch of a heavy atom's bond to one of its light atoms can be several times too low. The layer's copies are spectators, and whatever the equation names is added to them. Every structure has that same count, which stay whole on the slab but are arranged anew, and its energy is taken against the layer alone, as its own search arranged it, which needn't be the lowest way. What is added can squeeze the spectators into the rest of a small cell, which can cost more than on a wide face at this coverage. Only a metal atom that is added, bare or in a complex, may bond to spectators, and not if one of its ligands is their like. Any other bond to one counts as another species, and so as another step. Whether such a layer would form, or last at a process's temperature, isn't tested here.", "the_layer_alone_in_rev-vdW-DF2": {"copies_by_their_bonds": {"C to 1 Ru": 6}}, "known_errors": ["Against 9 binding energies of H, O and small molecules on Ru, Rh and Ir, derived from measurements, the mean absolute error was 0.33 eV (29% of the mean size) in rev-vdW-DF2, 0.49 (43%) in r²SCAN+rVV10, 0.33 (29%) in optB88-vdW and 0.29 (25%) in RPBE. In rev-vdW-DF2, all of them were too strong. RPBE's error is mostly that of NH₃ and two alkanes, which it binds too weakly or not at all. In rev-vdW-DF2, 7 differences between them of over 0.2 eV (0.61 on average) were 25% off, and 100% had the right sign. So rev-vdW-DF2 missed our pass mark (0.2 eV and 25%, with differences under 50% off and 85% right in sign). Trends between faces are barely tested. No measured case had a halogen, a precursor or a large ligand, or was on Mo or a compound.", "That check is of clean faces. Among spectators only two values were checked, water's binding among O on Ru and CO's barrier to burning among O on Rh (with 0.44 of a layer, against the measured 0.5), and the mean absolute error was 0.18 eV (20% of the mean size) in rev-vdW-DF2, 0.33 (37%) in r²SCAN+rVV10, 0.18 (21%) in optB88-vdW and 0.27 (30%) in RPBE. These are too few for a pass.", "A lower arrangement may exist. A fragment that is no step's reactant has seldom had such a start.", "Of 161 random states and tops on covered faces, a search twice as long from another seed found one lower by over 0.1 eV for 29 (18%), by 1.12 eV at most, and only a higher one for 25. It found one for 1 of the 2 that had none.", "In 14 random cases with no spin in the narrower cells, VASP's r²SCAN+rVV10 gave the saddles' heights over their two ends within 0.008 eV of this program's on average (1.0% of their mean size), and 0.04 eV at worst."], "search": "The learned potential PET-MAD relaxed 72 starts, and then 32 changes to the lowest. Some were set aside, as it bonded to a spectator (5 starts); a spectator rose out of contact with the slab (2 starts); a spectator broke up (1 start). Another learned potential relaxed the lowest again. DFT relaxed 3 of the proposed structures.", "reaction": "CH4(g) → C* + 2 H2(g)", "its_energy_eV": {"covered": {"rev-vdW-DF2": 2.2, "r²SCAN+rVV10": 2.16, "optB88-vdW": 2.24, "RPBE": 2.72, "range": "0.56 eV, 24% of their mean size (0.08 eV without RPBE)", "signs": "agree"}, "clean": {"rev-vdW-DF2": 2.18, "r²SCAN+rVV10": 2.3, "optB88-vdW": 2.19, "RPBE": 2.74}}, "rise_from_the_clean_face_eV": {"rev-vdW-DF2": 0.02, "r²SCAN+rVV10": -0.14, "optB88-vdW": 0.06, "RPBE": -0.01, "range": "0.20 eV, of values near zero (0.20 eV without RPBE)", "signs": "differ"}, "in_rev-vdW-DF2": {"bonded": "C to 3 Ru and 2 Si", "bonded_on_the_clean_face": "C to 3 Ru and 2 Si", "bonds_to_the_slab_Å": {"C1–Si(s)": [1.78, 1.78], "C1–Ru(s)": [2.2, 2.2, 2.35]}, "bader_charge_e": -2.03, "work_function_eV": {"the_layer_alone": 5.67, "with_it": 5.66}, "wavenumbers_cm-1": "272 451 967", "to_the_nearest_spectators_Å": ["C1–C(l) 3.92", "C1–C(l) 3.92", "C1–C(l) 3.93"], "structure_Å": "C1 0.00 0.00 0.12; Ru(s) 0.00 0.00 -2.23; Si(s) 1.03 1.46 0.04; Si(s) -1.03 -1.46 0.04; Ru(s) 1.77 -1.25 -0.28; Ru(s) -1.77 1.25 -0.28; C(l) -3.40 -0.89 1.86; C(l) -0.29 3.50 1.86; C(l) 0.30 -3.51 1.86"}, "run_times": ["a search for a fragment's layers with the learned potential PET-MAD (92 atoms): 1,372 s on 16 vCPUs (AMD EPYC).", "anneals by molecular dynamics, and relaxations with a learned potential, and not DFT (76 atoms): 104 s on one shared H100.", "relaxations with a learned potential, and not DFT, 2 runs (76 to 77 atoms): 1 s each on one shared H100.", "rev-vdW-DF2 relaxation of a slab in our DFT code, 8 runs (76 to 77 atoms): 59 to 120 s each on 16 vCPUs (AMD EPYC, Intel Xeon).", "rev-vdW-DF2 single point on a slab in our DFT code, with a search for lower electronic states, 3 runs (76 to 77 atoms): 23 to 244 s each on 16 vCPUs (AMD EPYC).", "a search for a fragment's poses with the learned potential PET-MAD (65 atoms): 48 s on 16 vCPUs (AMD EPYC).", "a search for a fragment's poses among spectators with the learned potential PET-MAD (77 atoms): 173 s on 16 vCPUs (AMD EPYC).", "r²SCAN+rVV10 single point on a slab in our DFT code, with a search for lower electronic states, 2 runs (76 to 77 atoms): 113 to 222 s each on 16 vCPUs (AMD EPYC, Intel Xeon).", "optB88-vdW single point on a slab in our DFT code, with a search for lower electronic states, 2 runs (76 to 77 atoms): 42 to 49 s each on 16 vCPUs (AMD EPYC).", "RPBE single point on a slab in our DFT code, with a search for lower electronic states, 2 runs (76 to 77 atoms): 30 to 44 s each on 16 vCPUs (AMD EPYC, Intel Xeon).", "rev-vdW-DF2 force constants of an adsorbate by finite differences in our DFT code (77 atoms): 122 s on 16 vCPUs (Intel Xeon)."]}